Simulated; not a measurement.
{"material": "amorphous SiO₂/largely crystalline HfO₂ with an oxide layer of 75% Ta and 25% B", "family": "dipole layers between amorphous silica and largely crystalline hafnia", "design": {"dopant": "Ta", "codopant": "B", "share": 25}, "added_cations_1e14_per_cm2": {"B": 1.81, "Ta": 5.44}, "method": "Learned potentials made this structure. NEP89 quenched the two films, and PET-MAD relaxed them, and then, with every mass set to 25 u, melted the middle of the stack at 5000 K, held it at 3200 K for 4.5 ps, cooled it to 1400 K in 9 ps and then to 100 K, and relaxed it. r²SCAN at 500 eV (PAW, Γ point, dipole correction) then relaxed it for up to 12 steps, towards 0.12 eV/Å. Atoms tagged 0 stayed where the potentials put them, and those tagged 2 moved as one body. The undoped stacks' and crystalline oxides' values were calculated beforehand in the DFT code, with the same PAW files. A threshold shift is the vacuum step of a blank, which is the same stack with a layer of HfO₂, less this stack's.", "check_against_measurements": "This method missed its check: for six elements, differences between mean shifts were 0.32 V off, where 0.25 was allowed and predicting no change gives 0.44. That supports a large change's direction, and not its size. The other quantities are unchecked.", "limits": "There is no silicon channel, gate metal or fixed charge, and the layer was put at the interface by hand. The potentials have no explicit long-range electrostatics. PET-MAD's energies favour large dipoles more than r²SCAN's do, so it probably exaggerates differences between layers. The slab's free faces can set its gap. The melt's height is fixed by an assumed volume for each oxide, which the added thickness mostly repeats.", "note": "This is one small glass. Its step scatters from glass to glass by 0.6 to 1.2 V, depending on the layer, so only the mean of many is a prediction. A state's shares are as the DFT code divides it among the atoms, and another division would give other shares.", "zero_of_the_shifts": "The blank only adds HfO₂ to HfO₂, which should shift nothing, yet its vacuum step lies 0.26 ± 0.05 V from that of the stack with no layer, for an unknown cause. So the zero of these shifts is unsure by about that much, and those from the blank were mostly more negative than the measured ones. This layer's mean shift is negative from the blank and positive from the stack with no layer, so the calculation doesn't show which way it moves a threshold.", "threshold_shift_of_all_cells_V": {"mean": -0.189, "standard_error": 0.071, "cells": 127, "mean_from_the_stack_with_no_layer": 0.075}, "r2SCAN": {"vacuum_step_hafnia_less_silica_eV": -2.743, "slab_gap_eV": 3.437, "highest_filled_state_shares": {"O": 0.95, "Si": 0.01, "Hf": 0.02, "B": 0.01, "Ta": 0.01}, "lowest_empty_state_shares": {"O": 0.36, "Si": 0.0, "Hf": 0.27, "B": 0.0, "Ta": 0.38}, "threshold_shift_V": 1.378, "largest_force_left_eV_per_angstrom": 0.049, "dopants": {"B": {"effective_coordination_number": 2.95, "oxygen_bond_angstrom": 1.363, "share_of_its_oxygens_on_Si": 0.0, "share_of_its_oxygens_on_Hf": 0.6}, "Ta": {"effective_coordination_number": 5.25, "oxygen_bond_angstrom": 1.957, "share_of_its_oxygens_on_Si": 0.25, "share_of_its_oxygens_on_Hf": 0.64}}, "Si_O_Si_bridges": 44, "oxygens_on_one_Si": 8, "O_O_bonds": 0}, "structure_from_the_learned_potentials": {"cell_angstrom": [10.5, 10.5, 30.0], "elements": "O O O O O Si Si O Si Si Si Si O O O O O O Si O O O Si O Si Si O Si Si O O O O O O Si O O O O Si O O O O Si Si Si O O O Si Si Si O O O O O O O Si O O O Si O O Si Si O O Hf O O O Hf Hf O O O O Hf O O Hf O O Hf O Hf O O O Hf O O O O O Hf Hf O O O O O O O Hf O O O O O O O Hf Hf Hf Hf O O O O O Hf O O Hf Hf O O Hf Hf O O Hf Hf O Hf Hf O O O O B O O O O Ta O O O Ta O O Ta O O O O Ta O B O Ta O Ta", "tags": "00011101110100101100001110110011101000110001010010101100001001111000111112211211212111211122221112222112222221121112112221112222221211211211122111111111111111111111111111", "positions_angstrom": [[0.65, 7.372, 8.872], [7.923, 1.244, 9.1], [8.606, 9.774, 6.088], [0.081, 3.094, 12.477], [2.092, 0.862, 11.662], [7.62, 6.987, 10.221], [7.054, 9.508, 6.53], [6.256, 7.646, 10.803], [7.877, 2.873, 9.411], [5.42, 6.9, 12.003], [3.577, 5.791, 7.462], [2.095, 0.831, 13.295], [9.646, 9.429, 8.395], [1.666, 3.479, 5.536], [8.926, 7.927, 10.384], [0.365, 2.667, 7.634], [9.688, 5.534, 12.728], [4.342, 5.844, 11.283], [6.63, 6.561, 7.266], [2.725, 1.775, 7.157], [2.504, 6.864, 6.863], [7.392, 6.573, 8.71], [9.478, 2.228, 11.675], [10.12, 0.977, 10.926], [6.951, 2.508, 13.144], [6.426, 0.661, 8.838], [5.431, 0.963, 10.131], [8.015, 5.391, 12.553], [10.016, 9.482, 6.827], [9.395, 3.806, 5.763], [7.9, 5.576, 10.947], [8.268, 6.222, 15.501], [1.725, 8.324, 14.193], [0.58, 0.2, 6.644], [5.603, 2.523, 12.232], [1.262, 1.297, 7.647], [8.175, 3.65, 8.076], [7.003, 2.709, 5.836], [6.404, 3.345, 9.894], [3.832, 3.399, 10.434], [0.353, 3.848, 6.487], [1.536, 0.612, 9.075], [5.041, 6.431, 7.554], [2.231, 2.238, 14.066], [3.737, 4.37, 6.717], [0.411, 9.196, 14.46], [5.783, 1.675, 6.146], [3.136, 2.977, 6.152], [10.238, 3.876, 20.738], [4.432, 2.27, 5.419], [0.659, 0.146, 13.772], [7.929, 3.869, 6.489], [3.184, 4.941, 10.509], [1.034, 0.309, 10.585], [6.676, 9.743, 8.103], [6.801, 7.912, 6.36], [5.627, 1.62, 7.78], [6.175, 0.134, 5.704], [3.46, 3.91, 20.186], [0.434, 5.36, 7.104], [0.163, 8.031, 6.41], [10.219, 8.476, 9.596], [0.714, 9.219, 10.635], [7.621, 3.987, 13.244], [9.434, 8.503, 14.239], [0.928, 6.899, 7.316], [2.892, 5.455, 8.894], [7.207, 5.324, 6.379], [5.219, 2.538, 10.659], [0.61, 4.652, 12.611], [1.746, 4.951, 11.39], [1.348, 4.704, 14.064], [6.74, 8.008, 19.099], [1.588, 0.103, 22.568], [10.333, 8.208, 24.579], [8.903, 3.487, 18.524], [8.932, 5.049, 17.0], [3.336, 1.519, 23.052], [8.715, 8.688, 19.208], [5.232, 1.619, 19.456], [6.837, 0.15, 24.523], [1.537, 8.856, 18.694], [10.334, 6.768, 23.055], [1.519, 6.222, 19.125], [10.054, 7.012, 17.146], [8.511, 5.088, 20.513], [5.084, 7.882, 22.765], [8.555, 6.097, 18.805], [3.42, 2.621, 18.352], [2.73, 3.82, 16.745], [5.085, 9.356, 24.154], [8.596, 5.354, 22.569], [3.335, 0.15, 24.525], [8.582, 7.88, 22.767], [5.697, 0.743, 15.904], [3.368, 6.388, 20.894], [3.393, 6.767, 17.359], [6.831, 8.208, 24.581], [5.085, 2.634, 22.762], [6.836, 5.399, 24.524], [5.085, 4.105, 24.152], [1.664, 4.83, 20.488], [3.884, 6.906, 15.106], [10.338, 5.399, 24.529], [3.335, 5.4, 24.526], [3.336, 8.21, 24.579], [8.596, 0.102, 22.569], [1.587, 5.352, 22.57], [10.337, 0.148, 24.526], [10.419, 7.562, 19.238], [0.063, 1.247, 21.005], [8.586, 2.631, 22.766], [10.188, 6.475, 20.93], [4.92, 9.006, 18.885], [5.262, 9.422, 15.254], [1.584, 7.881, 22.768], [3.148, 1.134, 21.018], [3.328, 7.55, 19.123], [3.334, 6.77, 23.054], [6.833, 6.77, 23.055], [1.586, 9.355, 24.154], [7.037, 1.061, 17.315], [5.141, 3.952, 18.292], [1.384, 3.13, 19.005], [5.09, 0.107, 22.568], [10.337, 2.958, 24.576], [8.586, 9.354, 24.154], [6.834, 2.96, 24.578], [1.588, 2.631, 22.765], [1.588, 4.104, 24.154], [8.834, 10.222, 20.476], [3.338, 2.959, 24.578], [6.83, 3.941, 20.372], [5.126, 5.092, 20.412], [6.834, 1.521, 23.053], [10.332, 3.959, 16.206], [5.193, 5.477, 16.374], [8.589, 4.104, 24.153], [4.817, 10.411, 20.374], [6.789, 9.663, 20.506], [6.889, 2.51, 18.611], [10.337, 1.518, 23.052], [5.086, 5.355, 22.568], [2.801, 9.619, 16.213], [6.498, 1.894, 14.545], [4.543, 7.995, 12.801], [5.736, 4.591, 17.191], [8.198, 1.658, 12.502], [6.969, 6.593, 20.919], [8.979, 3.227, 10.508], [0.134, 9.166, 20.76], [8.833, 7.902, 16.004], [3.375, 10.446, 13.661], [4.292, 1.679, 16.836], [5.265, 6.542, 19.087], [1.491, 10.388, 17.149], [10.5, 0.55, 18.74], [8.238, 1.546, 19.906], [10.197, 2.372, 19.388], [0.056, 9.431, 16.134], [7.032, 4.126, 17.052], [1.208, 1.58, 16.413], [3.108, 9.142, 20.676], [3.723, 8.679, 14.39], [7.368, 8.312, 17.098], [4.118, 6.362, 16.303], [6.661, 6.313, 12.963], [1.665, 10.366, 20.376], [2.566, 0.664, 18.72], [1.504, 3.358, 15.465]]}, "structure_after_r2SCAN": {"cell_angstrom": [10.5, 10.5, 30.0], "elements": "O O O O O Si Si O Si Si Si Si O O O O O O Si O O O Si O Si Si O Si Si O O O O O O Si O O O O Si O O O O Si Si Si O O O Si Si Si O O O O O O O Si O O O Si O O Si Si O O Hf O O O Hf Hf O O O O Hf O O Hf O O Hf O Hf O O O Hf O O O O O Hf Hf O O O O O O O Hf O O O O O O O Hf Hf Hf Hf O O O O O Hf O O Hf Hf O O Hf Hf O O Hf Hf O Hf Hf O O O O B O O O O Ta O O O Ta O O Ta O O O O Ta O B O Ta O Ta", "tags": "00011101110100101100001110110011101000110001010010101100001001111000111112211211212111211122221112222112222221121112112221112222221211211211122111111111111111111111111111", "positions_angstrom": [[0.65, 7.372, 8.872], [7.923, 1.244, 9.1], [8.606, 9.774, 6.088], [0.133, 3.031, 12.516], [2.283, 0.678, 11.627], [7.702, 6.956, 10.208], [7.054, 9.508, 6.53], [6.337, 7.577, 10.805], [7.934, 2.862, 9.413], [5.513, 6.776, 11.952], [3.577, 5.791, 7.462], [2.331, 0.623, 13.247], [9.646, 9.429, 8.395], [1.666, 3.479, 5.536], [8.961, 7.939, 10.397], [0.365, 2.667, 7.634], [9.802, 5.471, 12.758], [4.424, 5.749, 11.239], [6.63, 6.561, 7.266], [2.725, 1.775, 7.157], [2.504, 6.864, 6.863], [7.392, 6.573, 8.71], [9.558, 2.186, 11.648], [10.255, 0.918, 11.007], [7.029, 2.457, 13.081], [6.426, 0.661, 8.838], [5.455, 0.954, 10.142], [8.133, 5.326, 12.52], [10.016, 9.482, 6.827], [9.395, 3.806, 5.763], [8.063, 5.551, 10.918], [8.643, 5.945, 15.466], [1.99, 8.1, 14.187], [0.58, 0.2, 6.644], [5.626, 2.498, 12.259], [1.262, 1.297, 7.647], [8.175, 3.65, 8.076], [7.003, 2.709, 5.836], [6.488, 3.333, 9.979], [3.874, 3.353, 10.401], [0.353, 3.848, 6.487], [1.536, 0.612, 9.075], [5.041, 6.431, 7.554], [2.434, 2.074, 13.95], [3.737, 4.37, 6.717], [0.691, 8.989, 14.45], [5.783, 1.675, 6.146], [3.136, 2.977, 6.152], [10.657, 3.488, 20.741], [4.432, 2.27, 5.419], [0.913, -0.058, 13.776], [7.929, 3.869, 6.489], [3.229, 4.891, 10.476], [1.133, 0.24, 10.585], [6.676, 9.743, 8.103], [6.801, 7.912, 6.36], [5.627, 1.62, 7.78], [6.175, 0.134, 5.704], [3.855, 3.558, 20.097], [0.434, 5.36, 7.104], [0.163, 8.031, 6.41], [10.238, 8.483, 9.587], [0.776, 9.168, 10.624], [7.737, 3.913, 13.185], [9.704, 8.319, 14.243], [0.928, 6.899, 7.316], [2.892, 5.455, 8.894], [7.207, 5.324, 6.379], [5.263, 2.519, 10.673], [0.708, 4.57, 12.624], [1.821, 4.878, 11.401], [1.506, 4.566, 14.067], [7.193, 7.635, 19.06], [2.03, -0.304, 22.513], [10.774, 7.802, 24.523], [9.302, 3.245, 18.563], [9.29, 4.769, 16.96], [3.777, 1.113, 22.996], [9.16, 8.36, 19.135], [5.681, 1.254, 19.382], [7.278, -0.257, 24.468], [1.967, 8.537, 18.658], [10.775, 6.362, 23.0], [1.949, 5.893, 19.065], [10.434, 6.701, 17.118], [8.919, 4.726, 20.437], [5.526, 7.476, 22.709], [8.864, 5.809, 18.764], [3.76, 2.344, 18.194], [3.085, 3.595, 16.635], [5.526, 8.949, 24.098], [9.037, 4.948, 22.514], [3.776, -0.256, 24.469], [9.023, 7.474, 22.712], [6.064, 0.508, 15.793], [3.792, 6.01, 20.839], [3.813, 6.437, 17.3], [7.272, 7.802, 24.526], [5.526, 2.227, 22.706], [7.278, 4.992, 24.468], [5.526, 3.699, 24.097], [2.067, 4.491, 20.42], [4.275, 6.68, 15.046], [10.779, 4.993, 24.473], [3.776, 4.994, 24.471], [3.777, 7.804, 24.524], [9.037, -0.304, 22.514], [2.029, 4.946, 22.514], [10.778, -0.258, 24.471], [10.866, 7.243, 19.191], [0.495, 0.884, 20.95], [9.027, 2.225, 22.711], [10.624, 6.08, 20.85], [5.36, 8.636, 18.839], [5.604, 9.207, 15.141], [2.026, 7.474, 22.713], [3.597, 0.753, 20.975], [3.777, 7.199, 19.058], [3.775, 6.364, 22.998], [7.274, 6.363, 23.0], [2.027, 8.949, 24.099], [7.448, 0.821, 17.17], [5.508, 3.608, 18.182], [1.756, 2.843, 18.922], [5.531, -0.3, 22.513], [10.778, 2.552, 24.521], [9.027, 8.948, 24.098], [7.275, 2.553, 24.522], [2.029, 2.225, 22.709], [2.029, 3.698, 24.098], [9.274, 9.877, 20.4], [3.779, 2.552, 24.523], [7.226, 3.586, 20.315], [5.527, 4.716, 20.351], [7.276, 1.115, 22.998], [10.629, 3.581, 16.2], [5.586, 5.169, 16.275], [9.03, 3.698, 24.098], [5.26, 10.058, 20.295], [7.233, 9.305, 20.448], [7.289, 2.182, 18.542], [10.778, 1.111, 22.997], [5.528, 4.949, 22.512], [3.167, 9.292, 16.221], [6.683, 1.81, 14.502], [4.632, 7.872, 12.73], [6.116, 4.283, 17.107], [8.231, 1.598, 12.388], [7.401, 6.212, 20.888], [9.112, 3.174, 10.454], [0.562, 8.801, 20.715], [9.202, 7.624, 15.989], [3.604, 10.27, 13.692], [4.64, 1.362, 16.754], [5.704, 6.171, 19.034], [1.866, 10.124, 17.127], [10.918, 0.212, 18.708], [8.663, 1.197, 19.808], [10.592, 2.056, 19.36], [0.403, 9.178, 16.14], [7.43, 3.85, 17.019], [1.683, 1.322, 16.393], [3.549, 8.774, 20.616], [3.988, 8.479, 14.393], [7.735, 8.031, 17.067], [4.525, 6.076, 16.213], [6.753, 6.204, 12.925], [2.111, 10.003, 20.322], [2.975, 0.36, 18.689], [1.808, 3.163, 15.383]]}, "run_times": ["melt and quench of 2 cells with the learned potential PET-MAD, 64 runs (170 atoms): 2,229 to 7,857 s each on 4 vCPUs (AMD EPYC, Intel Xeon).", "r²SCAN relaxation, 128 runs (170 atoms): 117 to 1,176 s each on 16 vCPUs (AMD EPYC, Intel Xeon).", "HSE06 single point, 4 runs (170 atoms): 427 to 1,407 s each on 16 vCPUs (AMD EPYC, Intel Xeon)."]}